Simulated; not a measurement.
{"material": "amorphous Si₈₈Zr₁₂ oxynitride with 80% N", "family": "silicate glasses and oxynitrides", "design": {"base": "Si", "second": "Zr", "second_percent": 12, "third": null, "third_percent": 0, "fourth": null, "fourth_percent": 0, "nitrogen": 80}, "nominal_atomic_percent": {"N": 47.06, "O": 11.76, "Si": 36.24, "Zr": 4.94}, "method": "One cell of this glass, which learned potentials quenched from the melt and DFT then relaxed. One cell's values scatter about the glass's. Springs kept the hot anions from pairing. So fast a quench leaves more disorder than a real glass has, and the composition may really crystallise or unmix. VASP then calculated the cells in r²SCAN+rVV10 at one k-point, without spin. A cell counts as relaxed if no force is over 0.15 eV/Å. A learned potential proposes how the ions follow a strain or a field, and directions in which it slides are pinned. That can leave one cell's modulus a fifth too high. The moduli are Voigt's averages, an upper bound. Neighbours are counted within 1.32 times the cation's usual distance to its three nearest anions, and their means are over the cations. The mean bond length averages each kind of bond's median. The formation energy is from the elements' crystals and molecules, whose runs had their own cutoff and k-meshes, with no correction. The electrons' responses are plain r²SCAN's. The spectrum is of independent electrons on a finer mesh, with the empty bands raised by HSE06's shift. Tauc's line is fitted where α is 30,000 to 200,000 per cm, and no gap is given where it ends well below the cells' lowest transitions. The index is at 633 nm, from ε∞ in a finite field, with that spectrum's dispersion.", "check_against_measurements": {"summary": "Against measurements on dense films and bulk glasses of oxides and oxynitrides, this method's mean error, and its root-mean-square error in a change, were: density 1% low and 5% (45 cases); Young's modulus 18% low and 21% (29 cases); index 1% high and 3% (34 cases); dielectric constant κ 3% low and 37% (76 cases); Tauc gap 13% low and 23% (31 cases, and 1 with no value). Over amorphous materials of all sorts, they were 1% high and 2% for 50 bond lengths, and 1% high and 13% for 53 coordination numbers. No formation energy or thermal conductivity was compared.", "properties": {"density": {"bar": "met", "least_change_taken_as_resolved": "12%"}, "Young's modulus": {"bar": "missed, with an error in a change of 21% (23% among films), against a bar of 11% and 64% for predicting no change", "least_change_taken_as_resolved": "26%"}, "refractive index": {"bar": "missed, with an error in a change of 4.1% among films, against a bar of 3.5% and 19% for predicting no change", "least_change_taken_as_resolved": "7%"}, "dielectric constant κ": {"bar": "missed, with an error in a change of 37% (45% among films), against a bar of 15% and 90% for predicting no change", "least_change_taken_as_resolved": "45%"}, "Tauc gap": {"bar": "missed, with an error in a change of 23%, against a bar of 9% and 39% for predicting no change", "least_change_taken_as_resolved": "26%"}, "mean bond length": {"bar": "missed, with an error in a change of 2.7% among films, against a bar of 2% and 22% for predicting no change", "least_change_taken_as_resolved": "4%"}, "mean coordination number": {"bar": "missed, with an error in a change of 13% (15% among films), against a bar of 10% and 69% for predicting no change", "least_change_taken_as_resolved": "17%"}}}, "atoms_in_the_cell": {"N": 48, "O": 12, "Si": 37, "Zr": 5}, "density_g_per_cm3": 3.275, "youngs_modulus_gpa": 186.801, "mean_coordination": 4.238, "mean_bond_length_angstrom": 1.8, "formation_energy_ev_per_atom": -1.434, "static_dielectric_constant": 9.526, "refractive_index": 2.053, "tauc_gap_ev": 3.439, "bulk_modulus_gpa": 135.974, "shear_modulus_gpa": 73.484, "electronic_dielectric_constant": 4.057, "hse06_gap_between_levels_at_gamma_ev": 2.525, "failures": [], "structure_from_the_learned_potential": {"cubic_cell_side_angstrom": 10.607, "positions_angstrom": {"N": [[3.469, 0.268, 7.629], [5.309, 6.765, 3.011], [0.35, 6.171, 3.418], [8.884, 5.174, 9.625], [1.759, 2.616, 1.201], [3.932, 8.726, 1.787], [2.932, 5.366, 2.063], [5.377, 6.314, 6.317], [7.955, 10.348, 4.038], [3.091, 8.703, 9.384], [9.369, 7.016, 1.178], [10.534, 0.004, 4.847], [9.695, 10.098, 7.311], [4.161, 3.009, 2.361], [6.505, 4.592, 4.357], [5.544, 8.909, 7.866], [2.955, 2.636, 8.0], [0.625, 3.704, 9.315], [3.275, 5.464, 8.122], [7.325, 2.569, 2.732], [2.073, 0.116, 2.028], [5.13, 0.679, 3.053], [7.5, 8.479, 6.358], [3.745, 0.926, 10.471], [2.287, 6.609, 5.508], [1.341, 7.913, 1.595], [5.456, 9.025, 4.635], [8.146, 5.728, 6.2], [7.897, 2.63, 8.931], [0.509, 5.157, 0.897], [9.542, 2.736, 0.359], [1.486, 9.111, 6.725], [6.004, 4.719, 9.375], [4.447, 6.621, 0.102], [9.613, 9.286, 2.528], [3.821, 8.171, 6.554], [10.0, 9.233, 10.404], [5.563, 1.937, 8.56], [8.097, 7.265, 3.739], [5.932, 4.891, 1.683], [7.591, 0.938, 6.617], [1.005, 0.465, 9.839], [3.369, 4.101, 10.226], [8.397, 4.965, 2.763], [7.7, 9.983, 8.954], [10.141, 7.702, 5.586], [6.062, 2.369, 0.555], [6.539, 9.214, 2.286]], "O": [[5.554, 9.109, 10.43], [9.712, 1.511, 2.722], [9.521, 3.472, 7.393], [6.576, 3.587, 6.707], [8.969, 3.324, 5.007], [2.434, 8.954, 4.044], [7.996, 0.629, 0.891], [0.359, 7.039, 9.415], [0.185, 5.063, 5.891], [7.135, 7.273, 9.46], [2.88, 1.614, 5.259], [0.863, 1.576, 6.915]], "Si": [[6.358, 2.966, 9.671], [0.655, 6.391, 5.091], [4.091, 8.278, 0.083], [2.346, 9.091, 2.374], [10.595, 9.344, 6.043], [9.354, 6.306, 2.759], [1.402, 6.153, 2.008], [6.584, 8.808, 9.173], [5.186, 8.409, 2.985], [7.321, 5.719, 9.528], [0.492, 3.486, 0.444], [8.467, 7.337, 5.551], [2.472, 1.467, 6.834], [4.543, 5.937, 1.724], [10.128, 6.134, 10.448], [10.296, 8.468, 1.219], [2.301, 3.962, 8.807], [8.036, 8.881, 3.026], [5.831, 3.213, 1.976], [9.33, 4.506, 6.185], [2.46, 8.355, 5.571], [4.322, 5.349, 9.54], [3.056, 3.754, 1.288], [6.89, 2.17, 7.509], [5.684, 8.184, 6.253], [6.502, 5.05, 5.985], [9.402, 3.533, 9.143], [3.628, 6.371, 6.681], [8.555, 1.99, 1.618], [2.086, 0.916, 0.453], [7.9, 3.734, 3.8], [6.714, 5.721, 3.056], [3.868, 9.256, 7.935], [7.966, 9.958, 7.263], [6.277, 10.337, 3.837], [9.577, 0.08, 3.485], [3.953, 1.455, 8.824]], "Zr": [[1.009, 9.035, 9.005], [9.37, 0.405, 9.897], [3.219, 1.43, 3.315], [5.586, 0.37, 0.973], [9.708, 1.385, 6.169]]}}, "structure_relaxed_by_dft": {"cubic_cell_side_angstrom": 10.616, "positions_angstrom": {"N": [[3.51, 0.27, 7.633], [5.314, 6.763, 3.018], [0.35, 6.175, 3.421], [8.892, 5.188, 9.638], [1.759, 2.619, 1.197], [3.92, 8.703, 1.794], [2.936, 5.375, 2.05], [5.38, 6.317, 6.311], [7.95, 10.355, 4.041], [3.076, 8.722, 9.406], [9.369, 7.016, 1.19], [10.537, 0.014, 4.859], [9.707, 10.098, 7.335], [4.171, 3.006, 2.343], [6.504, 4.587, 4.364], [5.54, 8.854, 7.908], [2.958, 2.629, 8.006], [0.622, 3.702, 9.321], [3.29, 5.461, 8.116], [7.321, 2.573, 2.722], [2.088, 0.114, 2.017], [5.121, 0.673, 3.061], [7.503, 8.486, 6.372], [3.758, 0.937, 10.479], [2.288, 6.62, 5.51], [1.331, 7.921, 1.601], [5.463, 9.02, 4.65], [8.151, 5.735, 6.2], [7.91, 2.642, 8.934], [0.518, 5.168, 0.882], [9.555, 2.726, 0.352], [1.495, 9.134, 6.724], [6.013, 4.729, 9.382], [4.456, 6.63, 0.089], [9.612, 9.298, 2.536], [3.824, 8.183, 6.563], [9.996, 9.234, 10.416], [5.579, 1.943, 8.562], [8.103, 7.272, 3.745], [5.941, 4.903, 1.672], [7.608, 0.94, 6.614], [0.999, 0.474, 9.837], [3.373, 4.109, 10.23], [8.411, 4.958, 2.779], [7.692, 10.009, 8.961], [10.152, 7.712, 5.595], [6.086, 2.372, 0.544], [6.523, 9.222, 2.299]], "O": [[5.546, 9.139, 10.451], [9.697, 1.514, 2.728], [9.531, 3.479, 7.397], [6.588, 3.591, 6.712], [8.976, 3.317, 5.012], [2.446, 8.961, 4.041], [7.996, 0.625, 0.875], [0.353, 7.059, 9.425], [0.182, 5.064, 5.886], [7.16, 7.299, 9.524], [2.913, 1.613, 5.26], [0.889, 1.553, 6.911]], "Si": [[6.372, 2.978, 9.67], [0.655, 6.4, 5.094], [4.088, 8.285, 0.085], [2.343, 9.097, 2.371], [10.606, 9.362, 6.052], [9.357, 6.304, 2.767], [1.403, 6.162, 2.006], [6.594, 8.822, 9.205], [5.175, 8.403, 3.002], [7.325, 5.738, 9.577], [0.491, 3.492, 0.444], [8.475, 7.349, 5.557], [2.503, 1.452, 6.837], [4.55, 5.955, 1.717], [10.127, 6.147, 10.461], [10.289, 8.475, 1.227], [2.308, 3.958, 8.813], [8.031, 8.889, 3.026], [5.838, 3.225, 1.959], [9.334, 4.512, 6.185], [2.463, 8.372, 5.575], [4.333, 5.351, 9.54], [3.06, 3.755, 1.284], [6.907, 2.17, 7.508], [5.686, 8.183, 6.27], [6.508, 5.051, 5.986], [9.41, 3.55, 9.154], [3.632, 6.382, 6.676], [8.55, 1.993, 1.61], [2.093, 0.918, 0.441], [7.899, 3.725, 3.805], [6.714, 5.719, 3.06], [3.873, 9.259, 7.958], [7.974, 9.972, 7.273], [6.273, 10.338, 3.845], [9.572, 0.083, 3.502], [3.972, 1.459, 8.832]], "Zr": [[0.998, 9.05, 9.01], [9.393, 0.401, 9.9], [3.221, 1.434, 3.306], [5.604, 0.379, 0.98], [9.733, 1.413, 6.192]]}}, "run_times": ["melt and quench on the learned potential PET-MAD-S 1.6 (with VASP's single points, to correct its pressure), 6 runs (102 atoms): 6,476 to 6,923 s each on 4 vCPUs (AMD EPYC).", "r²SCAN+rVV10 relaxation in VASP, 6 runs (102 atoms): 184 to 371 s each on 16 vCPUs (AMD EPYC, Intel Xeon).", "r²SCAN response to a field in VASP, 4 runs (102 atoms): 1,332 to 1,871 s each on 16 vCPUs (AMD EPYC, Intel Xeon).", "r²SCAN+rVV10 force constants in VASP, 4 runs (102 atoms): 438 to 684 s each on 16 vCPUs (AMD EPYC, Intel Xeon).", "r²SCAN+rVV10 elastic constants in VASP, 6 runs (102 atoms): 799 to 942 s each on 16 vCPUs (AMD EPYC).", "HSE06 levels in VASP, 4 runs (102 atoms): 92 to 187 s each on 16 vCPUs (AMD EPYC, Intel Xeon).", "r²SCAN optical spectrum in VASP, 4 runs (102 atoms): 299 to 755 s each on 16 vCPUs (AMD EPYC)."]}